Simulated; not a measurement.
{"formula": "CaZn(CO3)2", "space_group": "R-3", "property": "point defect", "of": {"defect": "N on O's site"}, "method": {"name": "r²SCAN supercell at one k-point, searched from several starting structures in PBEsol, corrected for its size, and set against HSE06's band edges", "program": "VASP 6.6.1, with our DFT code for the band edges and the permittivity, and pydefect 0.10.1 for the correction", "known_error": "Twenty-four acceptors' levels were 0.26 eV from measured ones on average, and mostly too deep; formation energies were 0.5 eV off for Schottky and Frenkel pairs, nearly all in halides, and a like calculation of neutral oxygen vacancies was 0.8 eV off."}, "notes": ["Charges from +1 to −1 were calculated, in a supercell of 80 atoms whose images lie 9.6 Å apart. There, at one mean-value k-point, away from Γ, VASP relaxed nine defect structures with PBEsol, and then, with r²SCAN, the best at each charge that the defect held. A relaxation stops, often at its first step in the second functional, once it is predicted to gain under 4 meV more in the first or 8 meV in the second, and that gain is counted. One that runs out of steps may have up to 50 meV left. The size correction (after Kumagai and Oba) uses a static permittivity of 8.0 to 9.9 by axis.", "The remaining notes are on the crystal's structure and ground state.", "The gap in r²SCAN is typically 20 to 30% too narrow, by our tests."], "caution": "Some of these results are doubtful; see the notes after them.", "structure": {"cell": {"a": 4.812, "c": 16.017}, "sites": [["Ca", "3a", 0, 0, 0], ["Zn", "3b", 0, 0, 0.5], ["C", "6c", 0, 0, 0.2423], ["O", "18f", 0.0275, 0.2799, 0.2436]], "relaxed_in": "r²SCAN", "starting_structure": "a calculated one from the Materials Project"}, "values": {"host_band_gap_eV": 6.18, "stable_charges": [0, -1], "further_charges_may_be_stable": true, "transition_levels": [{"charges": "0/-1", "above_valence_band_eV": 2.88, "below_conduction_band_eV": 3.3}], "formation_energy_with_fermi_level_at_valence_band_top_eV": {"0": 2.93, "-1": 5.82}, "formation_energy_with_fermi_level_in_mid_gap_eV": 2.73, "growth_for_these_energies": {"favours_the_defect": "most", "chemical_potentials_from_elements_at_0_K_eV": {"N": -1.03, "O": -2.3}, "in_equilibrium_with": ["elemental C", "N₂ gas at 1000 K and 1 bar", "solid ZnCO₃ from the Materials Project", "solid ZnO from the Materials Project"]}, "unpaired_electrons": {"0": 1, "-1": 0}, "capture_of_a_carrier": {"charge_before": 0, "captures": "electron", "zero_phonon_line_eV": 3.3, "relaxation_energy_eV": 1.41, "mean_phonon_energy_meV": 94, "huang_rhys_factor": 14.9, "classical_barrier_to_nonradiative_capture_eV": 0.64, "emission_peak_if_radiative_eV": 1.89, "emission_width_at_300_K_eV": 0.88}}, "ground_state": {"method": "r²SCAN", "program": "our DFT code", "energy_above_hull_meV_per_atom": 1, "magnetic_order": "none"}, "notes_on_the_results": {"notes": ["Aligned by the mean electrostatic potential, HSE06's valence-band top lies 0.94 eV below r²SCAN's, and its conduction-band bottom 0.48 eV above r²SCAN's, whose gap is 4.75 eV with the supercell's settings. Unless it is said below, a deep level stays put while those edges move, so its depth changes by that edge's shift.", "At a charge of −1, it has 1 C at 1.28 Å and 1 Zn at 1.92 Å, where O had 1 C at 1.29 Å and 1 Zn at 2.10 Å. At a charge of 0, with one unpaired electron and 72% of the atoms' spin on one N, it has 1 C at 1.31 Å, where O had 1 C at 1.29 Å. At a charge of +1, it has 1 C at 1.30 Å, where O had 1 C at 1.29 Å.", "At a charge of 0 the defect can capture an electron from the conduction-band bottom, which frees 3.30 eV. The atoms then move, by 2.7 amu^½ Å in mass-weighted distance, and give 1.41 eV to phonons, so the emission peaks at 1.89 eV. Of that relaxation, 0.48 eV is the correction for the cell's size, mostly for the ions' polarisation beyond it. The motion and its forces are only those within the cell. By the forces that set off that motion, the phonons' mean energy is 94 meV, and so the Huang–Rhys factor is 15. That makes the band 0.86 eV wide at half its height in the cold, and 0.88 eV at 300 K. The two states' parabolas cross 0.64 eV up, which is the classical barrier to capture without light. Any error in HSE06's gap passes into these energies. Stiff modes rule the phonons' mean energy, so the Huang–Rhys factor is a lower bound. The electron is taken from its band's edge, though by this method it first traps itself in this crystal, by 0.84 eV, which would lower the zero-phonon line by as much. In our tests in GaN, this method's emission peaks were 0.15 to 0.9 eV too low.", "At a charge of +1, but for the move of the valence-band top to HSE06's, holes are bound hardly more deeply than in the perfect crystal, if at all, and may lie on the host. So that charge isn't counted. Whether a charge more positive than 0 is stable isn't known, since that turns on an energy that this method can't give.", "These numbers aren't settled, and are only for information. With the Fermi level at the valence-band top, the formation energy came out at 2.53 eV at a charge of +1. Counted from the valence-band top, the runs put the level (+1/0) at 0.41 eV.", "N₂ and O₂ are taken as no richer than at 1000 K and 1 bar, and all else is at 0 K. With the Fermi level less than 0.36 eV below the conduction-band bottom its energy is below zero, so it would form until it had pushed the Fermi level back.", "Only the nearest neighbours are listed, so longer bonds may be left out. HSE06 often makes so wide a gap too narrow, by a few tenths of an eV or, in the widest, by over 2 eV, so levels may lie further from one edge or both than is given, and one just inside the true gap may be missed. The edges' error also passes into the formation energies of charged states, and of those with a shallow or localised carrier."]}, "run_times": {"this_property": ["Our DFT code, r²SCAN single point (10 atoms, 98 k-points): 5 s on 4 vCPUs (AMD EPYC).", "Our DFT code, HSE06 single point with band energies (10 atoms, 4×4×4 k-mesh, bands at 2 k-points): 18 s on 16 vCPUs (AMD EPYC).", "Our DFT code, r²SCAN single point with band energies (10 atoms, 196 k-points, bands at 4 k-points): 7 s on 4 vCPUs (AMD EPYC).", "Our DFT code, r²SCAN DFPT Γ-point phonons, permittivity and Born charges with their ground state (10 atoms, 98 k-points, further k-points of its own for the field's response): 14 s on 16 vCPUs (AMD EPYC).", "pydefect, finite-size charge corrections, 10 runs: 1 to 2 s each on 4 vCPUs (AMD EPYC), summing to 19 s.", "Its runs, timed or not, include those on the perfect crystal, and any on an element, but not those behind its hull of competing phases."]}}